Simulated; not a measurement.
{"formula": "AgMnIn2Se4", "space_group": "Fmm2", "property": "magnetic moments under pressure", "method": {"name": "r²SCAN+rVV10, from cells of slightly less and more volume with the shape and atoms relaxed, at 0 K", "program": "dft", "known_error": "In our tests of r²SCAN on three strongly magnetic metals, the net moment's fall with pressure was within 12% of the measured one in two of them, but three times too small in YFe₂, and in 29 crystals whose d ln m/d ln V was 1 or more, another meta-GGA found no magnetic order in half, and typically differed by a factor of two in the rest."}, "notes": ["The remaining notes are on the crystal's structure and ground state.", "Without a U, r²SCAN+rVV10 can turn an insulating sulfide or selenide with moments into a metal, as r²SCAN did GaV₄S₈ in our tests, though most such metals had no gap in HSE06 either.", "r²SCAN+rVV10 can give a metal moments that are too large, or that the real one lacks, and can choose the wrong order."], "caution": "The crystal's structure or ground state is in some doubt; see the notes after the results.", "structure": {"cell": {"a": 8.374, "b": 9.424, "c": 11.088}, "sites": [["Ag", "4a", 0, 0, 0], ["Mn", "4a", 0, 0, 0.4922], ["In", "8b", 0.25, 0.25, 0.2484], ["Se", "8c", 0, 0.24, 0.5984], ["Se", "8d", 0.2434, 0, 0.358]], "relaxed_in": "r²SCAN+rVV10", "starting_structure": "a calculated one from the Alexandria database"}, "values": {"log_moment_slope_with_log_volume": 0.01, "hydrostatic_bulk_modulus_GPa": 34.4}, "ground_state": {"method": "r²SCAN+rVV10", "program": "dft", "energy_above_hull_meV_per_atom": 113, "magnetic_order": "ferromagnetic", "kind_of_order_is_decided_in_this_method": false}, "notes_on_the_results": {"notes": ["With 2% less and more volume (steps of 0.02 in ln V), and the shape and atoms relaxed, in the same magnetic order, the pressure changes by +0.66 and −0.71 GPa, which is a bulk modulus of 34.4 GPa. Each 1% of volume changes a by 0.22%, b by −0.32% and c by 1.11%.", "The integral of the spin density's size, which is 0.62 μB per atom, changes by −0.01% when squeezed and by +0.04% when stretched, so d ln m/d ln V is 0.01. The net moment changes by +0.008 and −0.015 μB per formula unit.", "The remaining notes are on the crystal's structure and ground state.", "The crystal's relaxation began in space group I-42m with 8 atoms in the primitive cell, and didn't keep that symmetry.", "The magnetic order is undecided, since the lowest states are too close to rank with confidence."]}, "run_times": {"this_property": ["r²SCAN+rVV10 relaxation in a fixed cell, 8 runs (8 atoms, 432 k-points, spin-polarised): from 38 s (3 steps) to 60 s (4 steps) on 16 vCPUs (AMD EPYC), summing to 6.4 min."]}}